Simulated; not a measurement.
{"title": "Dissociative adsorption, on bare bixbyite In₂O₃(111): Hf(NMe₂)₄ dissociates at its bond to NMe₂", "sort": "dissociative adsorption", "process": "Steps of this sort occur in chemical vapour and atomic layer deposition. These molecules and this surface are one of many combinations that were calculated for comparison, and need not be a working process.", "equation": "Hf(NMe₂)₄ → Hf(NMe₂)₃* + NMe₂*", "notation": "A star marks what is bound to the surface. NMe₂ is dimethylamido.", "surface": "bare bixbyite In₂O₃(111)", "molecules": ["Hf(NMe₂)₄, tetrakis(dimethylamido)hafnium (TDMAH)"], "series": [{"series": "on several surfaces: Hf(NMe₂)₄ dissociates at its bond to NMe₂", "what_changes": "the surface", "here": "bare bixbyite In₂O₃(111)"}, {"series": "on bare bixbyite In₂O₃(111): M(NMe₂)₄ dissociates at its bond to NMe₂", "what_changes": "the central atom M", "here": "Hf"}, {"series": "on bare bixbyite In₂O₃(111): HfL₄ dissociates at its bond to L", "what_changes": "the ligand L", "here": "NMe₂"}], "method": {"slab": "The slab was cut from the bulk crystal, with 3 trilayers, of which the lowest is held. Its back is bare and relaxed. The cell has r²SCAN+rVV10's own lattice constants. For this record DFT relaxed all but the 40 held atoms of the slab's 120 (In₄₈O₇₂), in a periodic cell of 14.32 by 14.32 Å at 120° (1.78 nm²) that is 27.5 Å high.", "dft": "Plane-wave PAW DFT in our DFT code, with a cutoff of 540 eV (around which the plane waves fade out), the Γ point alone, Gaussian smearing of 0.01 eV and a dipole correction. Each gas is one molecule in a box, at the same cutoff. Structures were converged on r²SCAN+rVV10's own forces, to 0.03 eV/Å unless a doubt says otherwise, by our optimiser, in which a learned potential only chooses the next point. Each energy is then a single point with a search for lower electronic states, magnetic ones included. The values in HSE06-D3(BJ), rev-vdW-DF2 and RPBE are such single points on r²SCAN+rVV10's structures, and not those methods' own minima or saddles. RPBE has no dispersion term, so can put a state that dispersion binds, as it does a large adsorbed molecule, far too high.", "search": "Paths were searched with the potential PET-MAD (PET-MAD-S 1.6, learned from r²SCAN without spin), with D3(BJ) added. From 16 choices of reacting atoms it relaxed 224 poses with the bonds half made, tried to climb from 33 of them to saddles, and drove the bonds from 20 other starts, and found 16 paths, repeats included. The choices were of these sorts: with the molecule's Hf brought to an O atom bonded to three In, and its N to an In atom bonded to five O, across the bond between those; with the molecule's Hf brought to an O atom bonded to three In, and its N to an In atom bonded to five O; with the molecule's Hf brought to an O atom bonded to four In, and its N to an In atom bonded to five O, across the bond between those. A second learned potential made 186 further searches for saddles and relaxed 200 poses of the adsorbed gas. The path that is given began as the second potential's proposal. 7 of the lowest paths were then tried in DFT. The record gives one that runs downhill from the gas if there is one, and otherwise the lowest, preferring those without side reactions. Each saddle has a negative curvature in DFT, and was followed down on both sides. A lower path, or another reaction altogether, may exist. Any barrier between the gas and the path's start wasn't searched for in DFT.", "zero_point_terms": "They are harmonic, from the vibrations of 15 atoms at and around the reacting bonds, with all the others held. Each is for r²SCAN+rVV10's own states, and needn't suit a method whose value is between others. None is given for a value whose free molecule isn't wholly among those atoms.", "warnings": "The optimiser's points go through the program's interface for dynamics, which can warn of a trajectory's energy whenever the search jumps to an unrelated structure. A real change of electronic state at a given structure shows against its single point, and is then listed as a doubt."}, "known_errors": ["This sort of step missed our check against measurements. Against 2 measured activation energies of water's and methanol's sticking on Si(001), with zero-point terms added, r²SCAN+rVV10 was off by 0.45 eV on average (123% of their mean size), and too low in each. On the same structures the error was 0.27 eV (74%) in HSE06-D3(BJ), 0.33 eV (92%) in rev-vdW-DF2, 0.15 eV (40%) in RPBE. An apparent activation energy of sticking is only a rough measure of the saddle's energy from the gas. No precursor was checked.", "In 97 random steps of this kind, searched with one potential, a second search with twice the tries found a path more than 0.1 eV lower, or one with no barrier, in 16, where barriers averaged 0.9 eV. Three slower ones hadn't ended, and neither search can find a mechanism that wasn't among its routes.", "On our structures, mostly of non-metals, VASP's single points repeated 133 of r²SCAN+rVV10's barriers to 0.008 eV on average (1% of their mean size), and 159 reaction energies to 0.012 eV (1%). A finer k-mesh moved such values by under 0.01 eV on average (under 1%), and by 0.17 eV at most.", "Energies are electronic ones, extrapolated to no smearing, with no zero-point, thermal or entropy terms and no spin–orbit coupling. They hold for this slab and coverage, and the slab's size wasn't varied for this case."], "doubts": ["Some of these results are doubtful; see the notes after them."], "reacting_bonds": {"site_and_mechanism": "with the molecule's Hf brought to an O atom bonded to three In, and its N to an In atom bonded to five O, across the bond between those", "bonds_to_form": ["Hf121–O119", "N132–In105"], "bonds_to_break": ["Hf121–N132"], "bonds_free_to_break_or_stay": ["O119–In105"]}, "outcome": "One saddle was found on the path.", "values": [{"quantity": "barrier, for a later part of the step", "definition": "The energy of the saddle less that of the adsorbed complex. The path itself starts 0.95 eV above the latter, and no barrier between those two was calculated.", "eV": {"r²SCAN+rVV10": 0.95, "HSE06-D3(BJ)": 0.92, "rev-vdW-DF2": 0.73, "RPBE": 0.34}, "agreement": "The slab's 3 methods with dispersion span 0.22 eV, or 23% of r²SCAN+rVV10's value.", "zero_point_term_to_add_eV": {"r²SCAN+rVV10": -0.02}}, {"quantity": "saddle's energy from the gas, for a later part of the step", "definition": "The energy of the saddle less that of the reactants apart. It's negative where the saddle lies below the gas's level.", "eV": {"r²SCAN+rVV10": -2.41, "HSE06-D3(BJ)": -2.47, "rev-vdW-DF2": -1.9, "RPBE": 0.46}, "agreement": "The slab's 3 methods with dispersion agree on the sign, and span 0.57 eV, or 24% of r²SCAN+rVV10's value. RPBE, without dispersion, has the opposite sign to r²SCAN+rVV10."}, {"quantity": "reverse barrier, for a part of the step", "definition": "The energy of the saddle less that of the path's end.", "eV": {"HSE06-D3(BJ)": 1.06, "rev-vdW-DF2": 0.95, "RPBE": 0.6}, "zero_point_term_to_add_eV": {"r²SCAN+rVV10": 0.0}}, {"quantity": "largest rise", "definition": "Each method's own largest rise from one state to a later one, between the reactants and the products, among the states that it calculated. In r²SCAN+rVV10 it's from the adsorbed complex to the saddle.", "eV": {"r²SCAN+rVV10": 0.95, "HSE06-D3(BJ)": 0.92, "rev-vdW-DF2": 0.73, "RPBE": 0.46}, "agreement": "The slab's 3 methods with dispersion span 0.22 eV, or 23% of r²SCAN+rVV10's value.", "zero_point_term_to_add_eV": {"r²SCAN+rVV10": -0.02}}, {"quantity": "adsorption energy", "definition": "The energy of the adsorbed complex less that of the reactants apart. It's negative where the gas binds, before it reacts. Only places near the reacting sites were searched.", "eV": {"r²SCAN+rVV10": -3.36, "HSE06-D3(BJ)": -3.38, "rev-vdW-DF2": -2.63, "RPBE": 0.12}, "agreement": "The slab's 3 methods with dispersion agree on the sign, and span 0.75 eV, or 22% of r²SCAN+rVV10's value. RPBE, without dispersion, has the opposite sign to r²SCAN+rVV10."}, {"quantity": "reaction energy", "definition": "The energy of the path's end less that of the reactants apart. It's negative where the step releases energy. The product is the minimum in which this path ends, and may not be the lowest.", "eV": {"r²SCAN+rVV10": -3.52, "HSE06-D3(BJ)": -3.52, "rev-vdW-DF2": -2.85, "RPBE": -0.14}, "agreement": "The slab's 3 methods with dispersion agree on the sign, and span 0.67 eV, or 19% of r²SCAN+rVV10's value. RPBE, without dispersion, has the same sign as r²SCAN+rVV10."}, {"quantity": "reaction energy to the lowest product found", "definition": "The same equation's energy, to the lowest product of a separate search over sites and conformers, which a learned potential proposed and DFT relaxed. No path to that product was calculated. This case's series take this value. Its route or site, before it relaxed: with the molecule's Hf brought to an O atom bonded to three In, and its N to an In atom bonded to five O, across the bond between those. In it In105 is bonded to O89, O86, O116, O81 and N123; O119 is bonded to Hf121, In98 and In100; Hf121 is bonded to N132, O119, N141, O118 and N150; N123 is bonded to C124, C122, In105 and In102.", "eV": {"r²SCAN+rVV10": -3.73, "HSE06-D3(BJ)": -3.75, "rev-vdW-DF2": -3.08, "RPBE": -0.58}, "agreement": "The slab's 3 methods with dispersion agree on the sign, and span 0.67 eV, or 18% of r²SCAN+rVV10's value. RPBE, without dispersion, has the same sign as r²SCAN+rVV10."}], "notes": ["No rate is given, since the barrier or the vibrations that were calculated don't support one."], "states": {"about": "All of these are r²SCAN+rVV10's, unless a key names another method. An atom's number is its place in the cell, and a bonded neighbour is any atom within about 1.3 times the sum of the covalent radii, which at a saddle can be a mere contact. Energies count from the surface before the step, with any arriving gas far away. An imaginary wavenumber is from DFT's curvature along a direction that the optimiser's model gave, so its size is a lower limit. A slab's gap and edges are those of the whole thin slab at its k-points, surface states and underside included, so they aren't the material's own. Where a molecule has no bound empty level, its LUMO is a state of its box. The dipole is the whole cell's, and is positive where its positive end is on top.", "in_order": [{"state": "the surface before the step", "is": "a minimum", "lengths_Å": {"O119–In105": 2.11}, "bonded_neighbours_Å": {"In105": "O119 2.11, O81 2.14, O116 2.15, O86 2.15, O89 2.17", "O119": "In105 2.11, In98 2.15, In100 2.15"}, "bader_charges_e": {"In105": 1.89, "O119": -1.24}, "gap_eV": {"r²SCAN+rVV10": 1.42, "HSE06-D3(BJ)": 2.39}, "band_edges_from_the_vacuum_eV": {"r²SCAN+rVV10": {"highest_filled": -6.51, "lowest_empty": -5.09}, "HSE06-D3(BJ)": {"highest_filled": -7.19, "lowest_empty": -4.8}}, "dipole_e_Å": 0.0}, {"state": "the arriving gas", "is": "a molecule of HfC₈H₂₄N₄", "lengths_Å": {"Hf121–N132": 2.04}, "bonded_neighbours_Å": {"Hf121": "N123 2.03, N141 2.03, N150 2.04, N132 2.04", "N132": "C131 1.44, C133 1.45, Hf121 2.04"}, "bader_charges_e": {"Hf121": 2.4, "N132": -1.27}, "homo_lumo_gap_eV": {"r²SCAN+rVV10": 4.44, "HSE06-D3(BJ)": 4.79}}, {"state": "the adsorbed complex", "is": "a minimum off the path, the lowest that was found with the gas whole, which may lie at another site", "energy_eV": -3.36, "lengths_Å": {"Hf121–N132": 2.08, "Hf121–O112": 2.2, "N150–In94": 2.3}, "bonded_neighbours_Å": {"In94": "O91 2.13, O86 2.18, O69 2.20, O92 2.21, O112 2.24, N150 2.30", "O112": "In101 2.17, In98 2.18, In94 2.24, Hf121 2.20", "Hf121": "N141 1.99, N132 2.08, N150 2.21, N123 2.22, O112 2.20, C140 2.79, C151 2.86", "N132": "C133 1.45, C131 1.46, Hf121 2.08", "N150": "C149 1.46, C151 1.47, Hf121 2.21, In94 2.30"}, "bader_charges_e": {"In94": 1.91, "O112": -1.33, "Hf121": 2.46, "N132": -1.24, "N150": -1.23, "sum over the atoms from the gas": 0.19}, "gap_eV": {"r²SCAN+rVV10": 0.77, "HSE06-D3(BJ)": 1.59}, "dipole_e_Å": 0.64, "other_bonds_since_the_reactants": "In94–N150, In101–N123 and O112–Hf121 formed"}, {"state": "the path's start", "is": "a minimum", "energy_eV": -2.41, "lengths_Å": {"Hf121–O119": 1.97, "N132–In105": 2.22, "Hf121–N132": 2.65, "O119–In105": 2.53}, "other_bonds_since_the_reactants": "In103–N123 formed"}, {"state": "the saddle", "is": "a saddle", "energy_eV": -2.41, "lengths_Å": {"Hf121–O119": 1.96, "N132–In105": 2.2, "Hf121–N132": 2.79, "O119–In105": 2.57}, "angles_deg": {"N132–Hf121–O119": 67, "In105–O119–Hf121": 120, "Hf121–N132–In105": 104, "O119–In105–N132": 68}, "imaginary_wavenumber_per_cm": 20, "bonded_neighbours_Å": {"In105": "O86 2.19, O81 2.19, O116 2.19, O89 2.20, O119 2.57, N132 2.20", "O119": "Hf121 1.96, In98 2.18, In100 2.21, In105 2.57", "Hf121": "O119 1.96, N150 2.01, N141 2.04, N123 2.30, N132 2.79", "N132": "C133 1.46, C131 1.46, In105 2.20, Hf121 2.79"}, "bader_charges_e": {"In105": 1.87, "O119": -1.32, "Hf121": 2.48, "N132": -1.15, "sum over the atoms from the gas": 0.21}, "gap_eV": {"r²SCAN+rVV10": 0.33, "HSE06-D3(BJ)": 1.09}, "dipole_e_Å": 0.54, "other_bonds_since_the_reactants": "In103–N123 formed"}, {"state": "the path's end", "is": "a minimum", "energy_eV": -3.52, "lengths_Å": {"Hf121–O119": 2.03, "N132–In105": 2.13, "Hf121–N132": 4.68, "O119–In105": 2.89}, "bonded_neighbours_Å": {"In105": "N132 2.13, O89 2.16, O81 2.17, O86 2.18, O116 2.18", "O119": "Hf121 2.03, In98 2.21, In100 2.22", "Hf121": "N150 2.00, N141 2.07, N123 2.28, O119 2.03, O118 2.22", "N132": "C133 1.42, C131 1.42, In105 2.13"}, "bader_charges_e": {"In105": 1.9, "O119": -1.31, "Hf121": 2.5, "N132": -1.18, "sum over the atoms from the gas": 0.3}, "gap_eV": {"r²SCAN+rVV10": 0.04, "HSE06-D3(BJ)": 0.64}, "dipole_e_Å": 0.32, "other_bonds_since_the_reactants": "In103–N123 and O118–Hf121 formed"}]}, "structures": {"about": "Positions in Å of the reacting groups and the atoms that hold them, with the vacuum along +z. The slab is periodic in its plane, so two bonded atoms may be printed a cell apart. The minima and saddles are r²SCAN+rVV10's.", "the path's start": "O81 1.59 1.06 11.97; O86 0.31 3.95 12.14; O89 3.23 4.22 12.38; In98 -1.63 3.01 12.60; In100 -0.01 -0.08 12.89; In103 -3.21 0.24 13.28; In105 1.79 2.81 13.27; O116 3.70 1.81 13.62; O118 -1.59 -1.06 13.85; O119 -0.43 1.80 13.97; Hf121 -0.90 1.88 15.88; C122 -4.07 1.40 16.18; N123 -2.88 0.69 15.66; C124 -2.83 -0.60 16.38; H125 -4.00 1.57 17.26; H126 -4.18 2.36 15.69; H127 -4.98 0.81 16.01; H128 -2.83 -0.44 17.47; H129 -1.95 -1.16 16.09; H130 -3.71 -1.21 16.15; C131 2.44 3.06 16.25; N132 1.29 3.30 15.37; C133 0.93 4.71 15.47; H134 2.16 3.23 17.30; H135 2.79 2.04 16.14; H136 3.28 3.73 16.02; H137 -0.02 4.90 14.96; H138 1.71 5.39 15.06; H139 0.78 5.01 16.52; C140 -2.69 4.43 16.38; N141 -1.68 3.50 16.84; C142 -1.19 3.89 18.15; H143 -3.05 4.15 15.39; H144 -2.29 5.45 16.31; H145 -3.55 4.45 17.06; H146 -0.36 3.27 18.47; H147 -0.84 4.93 18.14; H148 -1.98 3.82 18.92; C149 1.22 -0.17 16.98; N150 0.08 0.70 17.18; C151 -0.46 0.57 18.52; H152 1.58 -0.13 15.94; H153 2.05 0.09 17.65; H154 0.95 -1.22 17.17; H155 -1.37 1.17 18.64; H156 -0.72 -0.47 18.74; H157 0.27 0.91 19.28", "the saddle": "O81 1.59 1.06 11.97; O86 0.31 3.95 12.14; O89 3.23 4.22 12.38; In98 -1.63 3.01 12.60; In100 -0.01 -0.08 12.89; In103 -3.22 0.23 13.27; In105 1.80 2.81 13.27; O116 3.71 1.81 13.61; O118 -1.59 -1.06 13.85; O119 -0.46 1.79 13.98; Hf121 -1.00 1.81 15.86; C122 -4.16 1.34 16.15; N123 -2.97 0.64 15.65; C124 -2.93 -0.67 16.35; H125 -4.12 1.48 17.24; H126 -4.25 2.32 15.69; H127 -5.08 0.77 15.94; H128 -2.95 -0.53 17.44; H129 -2.05 -1.23 16.07; H130 -3.81 -1.27 16.09; C131 2.44 3.07 16.24; N132 1.30 3.30 15.36; C133 0.91 4.70 15.47; H134 2.16 3.24 17.29; H135 2.82 2.06 16.14; H136 3.28 3.76 16.02; H137 -0.04 4.87 14.95; H138 1.68 5.40 15.07; H139 0.75 4.99 16.51; C140 -2.74 4.39 16.36; N141 -1.74 3.45 16.83; C142 -1.24 3.84 18.13; H143 -3.11 4.12 15.38; H144 -2.32 5.41 16.29; H145 -3.59 4.44 17.06; H146 -0.41 3.20 18.44; H147 -0.87 4.87 18.12; H148 -2.02 3.78 18.90; C149 1.18 -0.17 16.98; N150 0.00 0.65 17.16; C151 -0.56 0.51 18.49; H152 1.55 -0.12 15.96; H153 1.98 0.13 17.67; H154 0.96 -1.23 17.18; H155 -1.49 1.08 18.60; H156 -0.80 -0.54 18.71; H157 0.14 0.86 19.26", "the path's end": "O81 1.60 1.10 11.99; O86 0.29 3.91 12.17; O89 3.30 4.23 12.28; In98 -1.62 2.95 12.74; In100 0.03 -0.01 12.92; In103 -3.40 0.17 13.03; In105 1.90 2.87 13.20; O116 3.77 1.82 13.57; O118 -1.62 -0.93 13.97; O119 -0.54 1.70 14.21; Hf121 -1.61 0.63 15.56; C122 -4.83 0.80 15.83; N123 -3.77 -0.05 15.27; C124 -4.09 -1.44 15.60; H125 -4.90 0.68 16.92; H126 -4.63 1.85 15.62; H127 -5.82 0.54 15.41; H128 -4.18 -1.59 16.69; H129 -3.32 -2.12 15.23; H130 -5.06 -1.74 15.17; C131 2.90 4.56 15.51; N132 1.74 3.86 15.08; C133 0.55 4.55 15.41; H134 2.85 4.84 16.57; H135 3.81 3.98 15.36; H136 3.04 5.56 14.98; H137 -0.34 3.95 15.20; H138 0.44 5.54 14.85; H139 0.52 4.86 16.47; C140 -2.69 3.36 16.66; N141 -2.08 2.08 16.96; C142 -1.88 1.94 18.39; H143 -2.85 3.49 15.59; H144 -2.07 4.20 17.01; H145 -3.67 3.46 17.16; H146 -1.41 0.99 18.63; H147 -1.25 2.75 18.79; H148 -2.84 2.00 18.93; C149 0.90 0.25 17.07; N150 -0.30 -0.44 16.62; C151 -0.17 -1.88 16.72; H152 0.81 1.33 16.92; H153 1.08 0.08 18.14; H154 1.78 -0.09 16.51; H155 -1.06 -2.38 16.32; H156 0.69 -2.24 16.14; H157 -0.04 -2.20 17.76"}, "notes_on_the_results": {"doubts": ["The path's start lies 0.95 eV above the adsorbed complex. No path up to it was converged, so a higher saddle may lie there. Or a much easier way may start from that complex.", "At the path's start Hf121–N132 parted already. No saddle was located for that, and one may lie higher."]}, "run_times": ["search for the step's paths with the learned potential PET-MAD and D3(BJ) (157 atoms): 7,511 s on 16 vCPUs (AMD EPYC).", "first guesses at the step's saddles with the learned potential PET-MAD and D3(BJ) (157 atoms): 1,115 s on 16 vCPUs (AMD EPYC).", "searches for saddles and their ends with a learned potential, and not DFT, 3 runs (157 atoms): 32 to 305 s each on one shared H100.", "turning groups about their bonds, with no energies: 4 s on 4 vCPUs (AMD EPYC).", "relaxations with a learned potential, and not DFT, 2 runs (157 atoms): 64 to 66 s each on one shared H100.", "checks of the proposed structures with the learned potential PET-MAD and D3(BJ), 2 runs (157 atoms): 14 to 858 s each on 8 vCPUs (AMD EPYC).", "r²SCAN+rVV10 relaxation in our DFT code, with the learned potential PET-MAD choosing the steps, 12 runs (120 to 157 atoms): 63 to 964 s each on 16 vCPUs (AMD EPYC, Intel Xeon).", "r²SCAN+rVV10 single point in our DFT code, with a search for lower electronic states, 15 runs (120 to 157 atoms): 125 to 684 s each on 16 vCPUs (AMD EPYC, Intel Xeon).", "r²SCAN+rVV10 relaxation of a molecule in our DFT code, with the learned potential PET-MAD choosing the steps (37 atoms): 97 s on 16 vCPUs (AMD EPYC).", "r²SCAN+rVV10 single point of a molecule in our DFT code, with a search for lower electronic states (37 atoms): 53 s on 16 vCPUs (AMD EPYC).", "r²SCAN+rVV10 search for saddles and their ends in our DFT code, with the learned potential PET-MAD choosing the steps (157 atoms): 6,704 s on 16 vCPUs (AMD EPYC).", "search for the lowest product with the learned potential PET-MAD and D3(BJ) (157 atoms): 670 s on 16 vCPUs (AMD EPYC).", "rev-vdW-DF2 single point in our DFT code, with a search for lower electronic states, 2 runs (120 to 157 atoms): 86 to 253 s each on 16 vCPUs (AMD EPYC).", "RPBE single point in our DFT code, with a search for lower electronic states, 2 runs (120 to 157 atoms): 102 to 232 s each on 16 vCPUs (Intel Xeon).", "HSE06-D3(BJ) single point in our DFT code, with a search for lower electronic states (157 atoms): 398 s on 16 vCPUs (AMD EPYC).", "rev-vdW-DF2 single point of a molecule in our DFT code, with a search for lower electronic states (37 atoms): 39 s on 16 vCPUs (AMD EPYC).", "RPBE single point of a molecule in our DFT code, with a search for lower electronic states (37 atoms): 22 s on 16 vCPUs (AMD EPYC).", "HSE06-D3(BJ) single point of a molecule in our DFT code, with a search for lower electronic states (37 atoms): 14 s on one H200.", "HSE06-D3(BJ) single point in our DFT code, with a search for lower electronic states (120 atoms): 14 s on one H200.", "rev-vdW-DF2 single points on 3 structures in our DFT code, with a search for lower electronic states (157 atoms): 433 s on 16 vCPUs (AMD EPYC).", "RPBE single points on 3 structures in our DFT code, with a search for lower electronic states (157 atoms): 815 s on 16 vCPUs (Intel Xeon).", "HSE06-D3(BJ) single points on 3 structures in our DFT code, with a search for lower electronic states (157 atoms): 1,138 s on 16 vCPUs (AMD EPYC).", "r²SCAN+rVV10 force constants by finite differences in our DFT code, 5 runs (37 to 157 atoms): 436 to 1,862 s each on 16 vCPUs (AMD EPYC)."]}